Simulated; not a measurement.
{"title": "Ligand exchange on a hydrogen-ended face, on Si(100)-(2×1), with one H on each dimer atom: SiMe₃(NC₄H₈) binds at Si–H and loses NC₄H₈ as pyrrolidine", "sort": "ligand exchange on a hydrogen-ended face", "process": "Steps of this sort occur in an inhibitor's adsorption for area-selective deposition. These molecules and this surface are one of many combinations that were calculated for comparison, and need not be a working process.", "equation": "Si–H* + SiMe₃(NC₄H₈) → Si–SiMe₃* + pyrrolidine", "notation": "A star marks what is bound to the surface. Me is methyl and NC₄H₈ is pyrrolidino.", "surface": "Si(100)-(2×1), with one H on each dimer atom", "molecules": ["SiMe₃(NC₄H₈), trimethyl(pyrrolidino)silane", "pyrrolidine"], "series": [{"series": "on several surfaces: SiMe₃(NC₄H₈) binds at X–H and loses NC₄H₈ as pyrrolidine", "what_changes": "the surface", "here": "Si(100)-(2×1), with one H on each dimer atom"}, {"series": "on Si(100)-(2×1), with one H on each dimer atom: SiMe₃L binds at Si–H and loses L as HL", "what_changes": "the ligand L", "here": "NC₄H₈"}], "method": {"slab": "The slab was cut from the bulk crystal, with 7 atomic layers and an H-capped back. The lowest 2 layers and their H are held. The cell has r²SCAN+rVV10's own lattice constants. This is the flat monohydride, whereas a wafer that was last cleaned in HF is rougher and richer in H. For this record DFT relaxed all but the 32 held atoms of the slab's 80 (Si₅₆H₂₄), in a periodic cell of 10.87 by 10.87 Å at 90° (1.18 nm²) that is 27.5 Å high.", "dft": "Plane-wave PAW DFT in our DFT code, with a cutoff of 510 eV (around which the plane waves fade out), a 2×2 mesh of k-points shifted from Γ by 0.5 and 0.5 of a step, Gaussian smearing of 0.01 eV and a dipole correction. Each gas is one molecule in a box, at the same cutoff. Structures were converged on r²SCAN+rVV10's own forces, to 0.03 eV/Å unless a doubt says otherwise, by our optimiser, in which a learned potential only chooses the next point. Each energy is then a single point with a search for lower electronic states, magnetic ones included. The values in HSE06-D3(BJ), rev-vdW-DF2, RPBE and ωB97M-V are such single points on r²SCAN+rVV10's structures, and not those methods' own minima or saddles. RPBE has no dispersion term, so can put a state that dispersion binds, as it does a large adsorbed molecule, far too high. The values on a finer k-mesh are single points on the same structures. VASP 6.6.1 repeated r²SCAN+rVV10's single points, with its own PAW datasets and a cutoff of 600 eV.", "search": "Paths were searched with the potential PET-MAD (PET-MAD-S 1.6, learned from r²SCAN without spin), with D3(BJ) added. From 1 choice of reacting atoms it relaxed 211 poses with the bonds half made, tried to climb from 27 of them to saddles, and drove the bonds from 20 other starts, and found 21 paths, repeats included. A second learned potential made 133 further searches for saddles and relaxed 200 poses of the adsorbed gas. 7 of the lowest paths were then tried in DFT. The record gives one that runs downhill from the gas if there is one, and otherwise the lowest, preferring those without side reactions. Each saddle has a negative curvature in DFT, and was followed down on both sides. A lower path, or another reaction altogether, may exist. Any barrier between the gas and the path's start wasn't searched for in DFT.", "clusters": "A value “on a cluster” is the slab's in ωB97M-V, plus the named method's less ωB97M-V's on C7H27NSi5, which is cut from each structure around the reacting atoms, with H on its 8 cut bonds. A gas is its own cluster. Those runs are our DFT code's, all-electron and scalar-relativistic, with the functionals in x2c-TZVPPall with added diffuse functions, and with no counterpoise correction. CCSD(T) is on restricted Hartree–Fock orbitals, with a frozen core and frozen natural orbitals, in x2c-TZVPPall, and MP2 adds the step to x2c-QZVPPall with diffuse functions, without extrapolating. Whatever the cluster leaves out, such as most of a molecule's binding by dispersion, stays the hybrid's. As a test of the cut, the change from r²SCAN+rVV10 to ωB97M-V in the barrier differs by 0.03 eV between cluster and slab, or 2% of that value.", "zero_point_terms": "They are harmonic, from the vibrations of 12 atoms at and around the reacting bonds, with all the others held. Each is for r²SCAN+rVV10's own states, and needn't suit a method whose value is between others. None is given for a value whose free molecule isn't wholly among those atoms. ", "warnings": "The optimiser's points go through the program's interface for dynamics, which can warn of a trajectory's energy whenever the search jumps to an unrelated structure. A real change of electronic state at a given structure shows against its single point, and is then listed as a doubt."}, "known_errors": ["This sort of step hasn't been checked against measurements. Where 17 of our saddles' energies from the gas were set against experiments, mostly for small molecules on silicon and metals, r²SCAN+rVV10 was off by 0.38 eV on average (70% of their mean size), and too low in 16. On the same structures the error was 0.30 eV (55%) in rev-vdW-DF2, 0.28 eV (51%) in RPBE.", "In 97 random steps of this kind, searched with one potential, a second search with twice the tries found a path more than 0.1 eV lower, or one with no barrier, in 16, where barriers averaged 0.9 eV. Three slower ones hadn't ended, and neither search can find a mechanism that wasn't among its routes.", "On our structures, mostly of non-metals, VASP's single points repeated 133 of r²SCAN+rVV10's barriers to 0.008 eV on average (1% of their mean size), and 159 reaction energies to 0.012 eV (1%). A finer k-mesh moved such values by under 0.01 eV on average (under 1%), and by 0.17 eV at most.", "Energies are electronic ones, extrapolated to no smearing, with no zero-point, thermal or entropy terms and no spin–orbit coupling. They hold for this slab and coverage, and the slab's size wasn't varied for this case."], "reacting_bonds": {"site_and_mechanism": "at a SiH bonded to three Si, with that group's own hydrogen", "bonds_to_form": ["H79–N97", "Si81–Si55"], "bonds_to_break": ["Si55–H79"], "bonds_free_to_break_or_stay": ["Si81–N97"]}, "outcome": "One saddle was found on the path.", "values": [{"quantity": "barrier", "definition": "The energy of the saddle less that of the path's start.", "eV": {"r²SCAN+rVV10": 1.2, "CCSD(T) on a cluster": 1.28, "HSE06-D3(BJ)": 1.09, "rev-vdW-DF2": 1.15, "RPBE": 1.5, "ωB97M-V": 1.3, "r²SCAN+rVV10 on a finer k-mesh": 1.2, "r²SCAN+rVV10 in VASP": 1.22}, "agreement": "The slab's 4 methods with dispersion span 0.21 eV, or 17% of r²SCAN+rVV10's value.", "zero_point_term_to_add_eV": {"r²SCAN+rVV10": 0.1}}, {"quantity": "saddle's energy from the gas", "definition": "The energy of the saddle less that of the reactants apart. It's negative where the saddle lies below the gas's level.", "eV": {"r²SCAN+rVV10": 0.7, "CCSD(T) on a cluster": 0.68, "HSE06-D3(BJ)": 0.44, "rev-vdW-DF2": 0.63, "RPBE": 1.87, "ωB97M-V": 0.68, "r²SCAN+rVV10 on a finer k-mesh": 0.7, "r²SCAN+rVV10 in VASP": 0.69}, "agreement": "The slab's 4 methods with dispersion agree on the sign, and span 0.26 eV, or 37% of r²SCAN+rVV10's value. RPBE, without dispersion, has the same sign as r²SCAN+rVV10."}, {"quantity": "reverse barrier", "definition": "The energy of the saddle less that of the path's end.", "eV": {"r²SCAN+rVV10": 0.91, "CCSD(T) on a cluster": 0.99, "HSE06-D3(BJ)": 0.95, "rev-vdW-DF2": 0.89, "RPBE": 1.19, "ωB97M-V": 0.95, "r²SCAN+rVV10 on a finer k-mesh": 0.91, "r²SCAN+rVV10 in VASP": 0.92}, "agreement": "The slab's 4 methods with dispersion span 0.06 eV, or 7% of r²SCAN+rVV10's value.", "zero_point_term_to_add_eV": {"r²SCAN+rVV10": -0.01}}, {"quantity": "largest rise", "definition": "Each method's own largest rise from one state to a later one, between the reactants and the products, among the states that it calculated. In r²SCAN+rVV10 it's from the path's start to the saddle.", "eV": {"r²SCAN+rVV10": 1.2, "CCSD(T) on a cluster": 1.28, "HSE06-D3(BJ)": 1.09, "rev-vdW-DF2": 1.15, "RPBE": 1.87, "ωB97M-V": 1.3, "r²SCAN+rVV10 on a finer k-mesh": 1.2, "r²SCAN+rVV10 in VASP": 1.22}, "agreement": "The slab's 4 methods with dispersion span 0.21 eV, or 17% of r²SCAN+rVV10's value.", "zero_point_term_to_add_eV": {"r²SCAN+rVV10": 0.1}}, {"quantity": "adsorption energy", "definition": "The energy of the path's start less that of the reactants apart. It's negative where the gas binds, before it reacts. Only places near the reacting sites were searched.", "eV": {"r²SCAN+rVV10": -0.51, "CCSD(T) on a cluster": -0.6, "HSE06-D3(BJ)": -0.65, "rev-vdW-DF2": -0.52, "RPBE": 0.37, "ωB97M-V": -0.62, "r²SCAN+rVV10 on a finer k-mesh": -0.51, "r²SCAN+rVV10 in VASP": -0.53}, "agreement": "The slab's 4 methods with dispersion agree on the sign, and span 0.14 eV, or 27% of r²SCAN+rVV10's value. RPBE, without dispersion, has the opposite sign to r²SCAN+rVV10."}, {"quantity": "reaction energy", "definition": "The energy of the products apart less that of the reactants apart. It's negative where the step releases energy. The surface after was relaxed from this path's end, and may not be in its lowest form.", "eV": {"r²SCAN+rVV10": 0.17, "CCSD(T) on a cluster": 0.12, "HSE06-D3(BJ)": -0.09, "rev-vdW-DF2": 0.11, "RPBE": 0.44, "ωB97M-V": 0.16, "r²SCAN+rVV10 on a finer k-mesh": 0.17, "r²SCAN+rVV10 in VASP": 0.16}, "agreement": "The slab's 4 methods with dispersion disagree on the sign, and span 0.26 eV, or 153% of r²SCAN+rVV10's value. RPBE, without dispersion, has the same sign as r²SCAN+rVV10."}, {"quantity": "reaction energy before anything leaves", "definition": "The energy of the path's end less that of the reactants apart.", "eV": {"r²SCAN+rVV10": -0.21, "CCSD(T) on a cluster": -0.31, "HSE06-D3(BJ)": -0.51, "rev-vdW-DF2": -0.25, "RPBE": 0.68, "ωB97M-V": -0.27, "r²SCAN+rVV10 on a finer k-mesh": -0.21, "r²SCAN+rVV10 in VASP": -0.23}, "agreement": "The slab's 4 methods with dispersion agree on the sign, and span 0.30 eV, or 143% of r²SCAN+rVV10's value. RPBE, without dispersion, has the opposite sign to r²SCAN+rVV10."}, {"quantity": "desorption energy of what leaves", "definition": "The energy of the products apart less that of the path's end. It includes the surface's relaxation afterwards, and no barrier to it was searched for.", "eV": {"r²SCAN+rVV10": 0.38, "CCSD(T) on a cluster": 0.43, "HSE06-D3(BJ)": 0.43, "rev-vdW-DF2": 0.36, "RPBE": -0.24, "ωB97M-V": 0.44, "r²SCAN+rVV10 on a finer k-mesh": 0.38, "r²SCAN+rVV10 in VASP": 0.39}, "agreement": "The slab's 4 methods with dispersion agree on the sign, and span 0.08 eV, or 21% of r²SCAN+rVV10's value. RPBE, without dispersion, has the opposite sign to r²SCAN+rVV10."}], "notes": ["A separate search over sites and conformers found no product of this equation alone that lies more than 0.05 eV below this path's.", "No rate is given, since the barrier or the vibrations that were calculated don't support one.", "HSE06-D3(BJ)'s values are less sure, since the program warned of the saddle (dispersion reference change)."], "states": {"about": "All of these are r²SCAN+rVV10's, unless a key names another method. An atom's number is its place in the cell, and a bonded neighbour is any atom within about 1.3 times the sum of the covalent radii, which at a saddle can be a mere contact. Energies count from the surface before the step, with any arriving gas far away. An imaginary wavenumber is from DFT's curvature along a direction that the optimiser's model gave, so its size is a lower limit. Stiff vibrations are the harmonic ones above 1300 cm⁻¹, of the atoms around the reacting bonds alone. Bader's charges are left out where their basins were doubtful, and on a slab with covalent bonds between like atoms, where their signs can mislead. Löwdin's are on another scale, and are too positive by the electrons that their orbitals miss, as their mean shows. A slab's gap and edges are those of the whole thin slab at its k-points, surface states and underside included, so they aren't the material's own. Those points omit Γ, so they can overstate even the slab's gap, and serve only to compare states. Where a molecule has no bound empty level, its LUMO is a state of its box. The dipole is the whole cell's, and is positive where its positive end is on top.", "in_order": [{"state": "the surface before the step", "is": "a minimum", "lengths_Å": {"Si55–H79": 1.49}, "stiff_vibrations_per_cm": [2159], "bonded_neighbours_Å": {"Si55": "H79 1.49, Si42 2.36, Si47 2.36, Si54 2.41", "H79": "Si55 1.49"}, "loewdin_charges_e": {"Si55": 0.15, "H79": -0.04, "mean of all atoms": 0.04}, "gap_eV": {"r²SCAN+rVV10": 1.69, "HSE06-D3(BJ)": 2.12}, "band_edges_from_the_vacuum_eV": {"r²SCAN+rVV10": {"highest_filled": -5.24, "lowest_empty": -3.56}, "HSE06-D3(BJ)": {"highest_filled": -5.49, "lowest_empty": -3.37}}, "dipole_e_Å": 0.04}, {"state": "the arriving gas", "is": "a molecule of SiC₇H₁₇N", "lengths_Å": {"Si81–N97": 1.73}, "bonded_neighbours_Å": {"Si81": "N97 1.73, C86 1.87, C82 1.87, C90 1.88", "N97": "C96 1.46, C98 1.46, Si81 1.73"}, "loewdin_charges_e": {"Si81": 1.33, "N97": -0.5, "mean of all atoms": 0.03}, "homo_lumo_gap_eV": {"r²SCAN+rVV10": 4.8, "HSE06-D3(BJ)": 5.15}}, {"state": "the path's start", "is": "a minimum", "energy_eV": -0.51, "lengths_Å": {"H79–N97": 2.45, "Si81–Si55": 4.52, "Si55–H79": 1.49, "Si81–N97": 1.73}, "stiff_vibrations_per_cm": [2146], "bonded_neighbours_Å": {"Si55": "H79 1.49, Si42 2.35, Si47 2.36, Si54 2.41", "H79": "Si55 1.49", "Si81": "N97 1.73, C86 1.87, C82 1.87, C90 1.88", "N97": "C96 1.46, C98 1.47, Si81 1.73"}, "loewdin_charges_e": {"Si55": 0.13, "H79": -0.05, "Si81": 1.32, "N97": -0.5, "mean of all atoms": 0.04}, "gap_eV": {"r²SCAN+rVV10": 1.46, "HSE06-D3(BJ)": 2.11}, "dipole_e_Å": 0.17}, {"state": "the saddle", "is": "a saddle", "energy_eV": 0.7, "lengths_Å": {"H79–N97": 1.02, "Si81–Si55": 2.82, "Si55–H79": 2.45, "Si81–N97": 2.02}, "angles_deg": {"Si55–H79–N97": 120, "Si81–N97–H79": 103, "H79–Si55–Si81": 55, "N97–Si81–Si55": 78}, "imaginary_wavenumber_per_cm": 57, "stiff_vibrations_per_cm": [1415, 3337], "bonded_neighbours_Å": {"Si55": "Si42 2.37, Si47 2.38, Si54 2.45, Si81 2.82", "H79": "N97 1.02", "Si81": "C82 1.87, C86 1.89, C90 1.92, N97 2.02, Si55 2.82", "N97": "H79 1.02, C96 1.49, C98 1.51, Si81 2.02"}, "loewdin_charges_e": {"Si55": -0.21, "H79": 0.31, "Si81": 1.1, "N97": -0.31, "mean of all atoms": 0.04}, "gap_eV": {"r²SCAN+rVV10": 1.66, "HSE06-D3(BJ)": 2.08}, "dipole_e_Å": 0.87}, {"state": "the path's end", "is": "a minimum", "energy_eV": -0.21, "lengths_Å": {"H79–N97": 1.02, "Si81–Si55": 2.37, "Si55–H79": 3.95, "Si81–N97": 3.94}, "stiff_vibrations_per_cm": [1446, 3463], "bonded_neighbours_Å": {"Si55": "Si42 2.37, Si47 2.37, Si81 2.37, Si54 2.41", "H79": "N97 1.02", "Si81": "C90 1.87, C82 1.87, C86 1.88, Si55 2.37", "N97": "H79 1.02, C96 1.47, C98 1.47"}, "loewdin_charges_e": {"Si55": -0.04, "H79": 0.28, "Si81": 0.98, "N97": -0.41, "mean of all atoms": 0.04}, "gap_eV": {"r²SCAN+rVV10": 1.68, "HSE06-D3(BJ)": 2.11}, "dipole_e_Å": 0.25}, {"state": "the surface after the step", "is": "a minimum", "lengths_Å": {"Si81–Si55": 2.38}, "bonded_neighbours_Å": {"Si55": "Si42 2.36, Si47 2.37, Si81 2.38, Si54 2.42", "Si81": "C90 1.87, C82 1.87, C86 1.88, Si55 2.38"}, "loewdin_charges_e": {"Si55": -0.04, "Si81": 0.98, "mean of all atoms": 0.04}, "gap_eV": {"r²SCAN+rVV10": 1.68, "HSE06-D3(BJ)": 2.11}, "band_edges_from_the_vacuum_eV": {"r²SCAN+rVV10": {"highest_filled": -4.93, "lowest_empty": -3.25}, "HSE06-D3(BJ)": {"highest_filled": -5.18, "lowest_empty": -3.07}}, "dipole_e_Å": 0.24}, {"state": "the leaving gas", "is": "a molecule of C₄H₉N", "lengths_Å": {"H79–N97": 1.02}, "stiff_vibrations_per_cm": [1446, 3471], "bonded_neighbours_Å": {"H79": "N97 1.02", "N97": "H79 1.02, C96 1.47, C98 1.47"}, "loewdin_charges_e": {"H79": 0.3, "N97": -0.42, "mean of all atoms": 0.04}, "homo_lumo_gap_eV": {"r²SCAN+rVV10": 5.29, "HSE06-D3(BJ)": 5.73}}]}, "structures": {"about": "Positions in Å of the reacting groups and the atoms that hold them, with the vacuum along +z. The slab is periodic in its plane, so two bonded atoms may be printed a cell apart. The minima and saddles are r²SCAN+rVV10's.", "the path's start": "Si42 6.87 9.43 13.71; Si47 9.58 12.15 13.74; Si54 10.37 8.66 14.93; Si55 8.66 10.35 14.94; H79 8.23 10.68 16.33; Si81 7.09 11.99 18.85; C82 7.91 13.33 17.82; H83 7.95 13.06 16.76; H84 7.36 14.27 17.91; H85 8.93 13.51 18.16; C86 5.39 11.54 18.20; H87 5.44 11.18 17.17; H88 4.94 10.75 18.81; H89 4.72 12.39 18.23; C90 6.91 12.64 20.60; H91 6.29 13.54 20.63; H92 6.45 11.89 21.25; H93 7.88 12.90 21.03; C94 9.93 9.13 19.14; C95 8.73 8.32 18.66; C96 7.55 9.22 19.02; N97 8.06 10.57 18.77; C98 9.53 10.58 18.80; H99 10.04 9.02 20.22; H100 10.86 8.84 18.67; H101 8.76 8.19 17.57; H102 8.66 7.33 19.12; H103 6.67 9.02 18.41; H104 7.27 9.07 20.08; H105 9.93 11.29 19.53; H106 9.93 10.87 17.81", "the saddle": "Si42 6.91 9.46 13.76; Si47 9.55 12.10 13.75; Si54 10.32 8.71 14.91; Si55 8.59 10.42 15.14; H79 10.06 10.57 17.09; Si81 7.85 11.51 17.64; C82 8.20 13.29 17.19; H83 8.15 13.47 16.11; H84 7.42 13.91 17.66; H85 9.16 13.65 17.54; C86 6.10 10.99 17.14; H87 5.89 11.20 16.09; H88 5.96 9.91 17.28; H89 5.37 11.51 17.76; C90 7.49 11.54 19.52; H91 6.76 12.33 19.68; H92 7.02 10.61 19.85; H93 8.33 11.73 20.20; C94 11.36 10.59 19.77; C95 11.05 9.20 19.20; C96 9.64 9.38 18.67; N97 9.68 10.72 18.02; C98 10.67 11.55 18.80; H99 10.92 10.68 20.77; H100 12.43 10.79 19.86; H101 11.73 8.96 18.38; H102 11.13 8.40 19.95; H103 9.32 8.64 17.94; H104 8.92 9.42 19.49; H105 10.15 12.36 19.30; H106 11.37 11.98 18.08", "the path's end": "Si42 6.89 9.44 13.73; Si47 9.57 12.13 13.76; Si54 10.35 8.66 14.95; Si55 8.64 10.36 15.03; H79 11.82 10.25 17.36; Si81 7.81 10.78 17.21; C82 8.55 12.36 17.90; H83 8.35 13.22 17.26; H84 8.11 12.57 18.89; H85 9.63 12.26 18.03; C86 5.95 10.98 17.08; H87 5.65 11.57 16.21; H88 5.46 10.01 17.01; H89 5.57 11.48 17.97; C90 8.20 9.32 18.31; H91 7.68 9.43 19.27; H92 7.85 8.38 17.86; H93 9.27 9.26 18.49; C94 13.62 11.08 19.37; C95 13.68 9.55 19.15; C96 12.21 9.15 19.01; N97 11.55 10.28 18.34; C98 12.17 11.46 18.96; H99 13.81 11.34 20.42; H100 14.36 11.60 18.77; H101 14.21 9.33 18.22; H102 14.20 9.03 19.96; H103 12.06 8.23 18.44; H104 11.75 9.02 19.99; H105 11.58 11.74 19.84; H106 12.14 12.30 18.26"}, "run_times": ["search for the step's paths with the learned potential PET-MAD and D3(BJ) (106 atoms): 5,037 s on 16 vCPUs (AMD EPYC).", "first guesses at the step's saddles with the learned potential PET-MAD and D3(BJ) (106 atoms): 333 s on 16 vCPUs (Intel Xeon).", "searches for saddles and their ends with a learned potential, and not DFT, 3 runs (106 atoms): 11 to 185 s each on one shared H100.", "relaxations with a learned potential, and not DFT, 2 runs (92 to 106 atoms): 20 to 40 s each on one shared H100.", "checks of the proposed structures with the learned potential PET-MAD and D3(BJ), 2 runs (106 atoms): 83 to 130 s each on 8 vCPUs (AMD EPYC).", "r²SCAN+rVV10 relaxation in our DFT code, with the learned potential PET-MAD choosing the steps, 10 runs (80 to 106 atoms): 26 to 90 s each on 16 vCPUs (AMD EPYC).", "r²SCAN+rVV10 single point in our DFT code, with a search for lower electronic states, 14 runs (80 to 106 atoms): 51 to 163 s each on 16 vCPUs (AMD EPYC, Intel Xeon).", "r²SCAN+rVV10 relaxation of a molecule in our DFT code, with the learned potential PET-MAD choosing the steps, 3 runs (14 to 26 atoms): 41 to 63 s each on 8 vCPUs (AMD EPYC).", "r²SCAN+rVV10 single point of a molecule in our DFT code, with a search for lower electronic states, 5 runs (14 to 26 atoms): 38 to 70 s each on 8 vCPUs (AMD EPYC).", "r²SCAN+rVV10 search for saddles and their ends in our DFT code, with the learned potential PET-MAD choosing the steps (106 atoms): 1,588 s on 16 vCPUs (AMD EPYC).", "search for the lowest product with the learned potential PET-MAD and D3(BJ) (106 atoms): 406 s on 16 vCPUs (AMD EPYC).", "rev-vdW-DF2 single point of a molecule in our DFT code, with a search for lower electronic states, 2 runs (14 to 26 atoms): 28 to 38 s each on 8 vCPUs (AMD EPYC).", "RPBE single point of a molecule in our DFT code, with a search for lower electronic states, 2 runs (14 to 26 atoms): 14 to 28 s each on 8 vCPUs (AMD EPYC).", "HSE06-D3(BJ) single point of a molecule in our DFT code, with a search for lower electronic states (26 atoms): 14 s on one H200.", "ωB97M-V single point of a molecule in our DFT code, with a search for lower electronic states (26 atoms): 17 s on one H200.", "HSE06-D3(BJ) single point of a molecule in our DFT code, with a search for lower electronic states (14 atoms): 29 s on 8 vCPUs (AMD EPYC).", "ωB97M-V single point of a molecule in our DFT code, with a search for lower electronic states (14 atoms): 75 s on 8 vCPUs (AMD EPYC).", "rev-vdW-DF2 single point in our DFT code, with a search for lower electronic states (80 atoms): 31 s on 16 vCPUs (AMD EPYC).", "RPBE single point in our DFT code, with a search for lower electronic states (80 atoms): 25 s on 16 vCPUs (AMD EPYC).", "HSE06-D3(BJ) single point in our DFT code, with a search for lower electronic states (80 atoms): 15 s on one H200.", "ωB97M-V single point in our DFT code, with a search for lower electronic states (80 atoms): 31 s on one H200.", "rev-vdW-DF2 single points on 4 structures in our DFT code, with a search for lower electronic states (106 atoms): 275 s on 16 vCPUs (AMD EPYC).", "RPBE single points on 4 structures in our DFT code, with a search for lower electronic states (106 atoms): 202 s on 16 vCPUs (AMD EPYC).", "HSE06-D3(BJ) single points on 4 structures in our DFT code, with a search for lower electronic states (106 atoms): 110 s on one H200.", "ωB97M-V single points on 4 structures in our DFT code, with a search for lower electronic states (106 atoms): 154 s on one H200.", "r²SCAN+rVV10 single points on 4 structures in our DFT code, with a search for lower electronic states (106 atoms): 806 s on 16 vCPUs (AMD EPYC).", "r²SCAN+rVV10 force constants by finite differences in our DFT code, 5 runs (80 to 106 atoms): 223 to 1,192 s each on 16 vCPUs (AMD EPYC, Intel Xeon).", "r²SCAN+rVV10 force constants by finite differences in our DFT code, 2 runs (14 to 26 atoms): 114 to 527 s each on 8 vCPUs (AMD EPYC).", "single points of a molecule or a capped cluster in HSE06-D3(BJ), ωB97M-V, r²SCAN+rVV10, in a triple-zeta basis, in our DFT code, 7 runs (14 to 40 atoms): 7 to 117 s each on 8 vCPUs (AMD EPYC, Intel Xeon).", "CCSD(T) of a molecule or a capped cluster in a triple-zeta basis, with MP2 in a quadruple-zeta one, in our DFT code, 2 runs (14 atoms): 36 to 67 s each on 8 vCPUs (AMD EPYC, Intel Xeon).", "CCSD(T) of a molecule or a capped cluster in a triple-zeta basis, with MP2 in a quadruple-zeta one, in our DFT code, 2 runs (26 atoms): 243 to 266 s each on 16 vCPUs (AMD EPYC).", "CCSD(T) of a molecule or a capped cluster in a triple-zeta basis, with MP2 in a quadruple-zeta one, in our DFT code, 3 runs (40 atoms): 509 to 766 s each on 32 vCPUs (AMD EPYC, Intel Xeon)."]}